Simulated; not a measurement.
{"formula": "Sr3TeSe2", "space_group": "P-3m1", "property": "orbital make-up of the electronic states", "method": {"name": "r²SCAN+rVV10, with Löwdin's projections of the states", "program": "our DFT code", "known_error": "In our tests on 61 crystals, our DFT code and VASP agreed within 0.05 eV on a centre and 1 point on a share nine times in ten, but another choice of orbitals often changes a share by 10 to 60% of itself, and typically moves a centre by 0.1 eV, or by 0.3 for an early metal's d and 0.7 for a metal's p."}, "notes": ["Our DFT code projects the states on free atoms' orbitals, made orthogonal by Löwdin's method, and our own script averages over energy, so counts and shares are approximate.", "A shell's centre is the mean energy of the middle 80% of its filled states, over all its element's atoms, and its marks are the means around their 10% and 90% points. Its count includes its share of the bonds, so a formally empty shell has one too.", "Energies are from the valence-band top, and states are counted down to −17 eV. A shell may have gaps between its marks, so its centre is a mean and needn't be a level. Weight in a distant band can pull a mark far out, and the centre too.", "The shares of the highest filled and the lowest empty state are means over any states that are degenerate with them. Those within 0.3 eV can differ, since a flatter band nearby can outweigh that state.", "The rest of the states lies in shells that aren't named, such as most elements' outer s, or in no orbital, as between the atoms. Most metals' empty p shells aren't projected on, so their neighbours' counts and shares take in part of that weight.", "The empty d shell of Sr is projected on for the shares, and not for the counts.", "The d shell of Sr is wide enough to take in part of the neighbours' states, so its weight in the filled states can be too high.", "These states are calculated without spin–orbit coupling, which would split Se 4p and Te 5p.", "The remaining notes are on the crystal's structure and ground state.", "The gap in r²SCAN+rVV10 is typically 20 to 30% too narrow, by our tests.", "With spin–orbit coupling a gap in r²SCAN+rVV10 is usually too narrow, so it needn't be nearer the real one than the gap without."], "values": {"filled_shells": {"Te 5s": {"electrons_per_atom": 1.8, "centre_eV": -9.62, "lower_mark_eV": -9.8, "upper_mark_eV": -9.5}, "Te 5p": {"electrons_per_atom": 5.4, "centre_eV": -1.18, "lower_mark_eV": -2.3, "upper_mark_eV": -0.4}, "Se 4p": {"electrons_per_atom": 5.5, "centre_eV": -1.69, "lower_mark_eV": -2.5, "upper_mark_eV": -1.1}}, "shares_within_0.3_eV_of_the_valence_band_top_percent": {"Te 5p": 74, "Se 4p": 13, "Sr 4d": 12, "the rest": 1}, "shares_within_0.3_eV_of_the_conduction_band_bottom_percent": {"Sr 4d": 95, "Se 4p": 1, "Te 5p": 1, "the rest": 3}, "shares_of_the_highest_filled_state_percent": {"Te 5p": 72, "Se 4p": 21, "Sr 4d": 6, "the rest": 1}, "shares_of_the_lowest_empty_state_percent": {"Sr 4d": 98, "the rest": 2}}, "structure": {"cell": {"a": 4.51, "c": 11.07}, "sites": [["Sr", "1a", 0, 0, 0], ["Sr", "2d", "1/3", "2/3", 0.3195], ["Te", "1b", 0, 0, 0.5], ["Se", "2d", "1/3", "2/3", 0.8403]], "relaxed_in": "r²SCAN+rVV10", "starting_structure": "a calculated one from the Open Quantum Materials Database"}, "ground_state": {"method": "r²SCAN+rVV10", "program": "our DFT code", "energy_above_hull_meV_per_atom": 15, "magnetic_order": "none"}, "run_times": {"this_property": ["Our DFT code, r²SCAN+rVV10 single point with density of states, 2 runs (6 atoms, 147 k-points, 980-point k-mesh for the density of states): 10 to 11 s each on 16 vCPUs (AMD EPYC).", "Of these, the runs added for the analysis of the shells (methods run: r²SCAN+rVV10) used 2.7 vCPU-minutes.", "Of these, the runs added for the analysis of the band edges (methods run: r²SCAN+rVV10) used 2.9 vCPU-minutes.", "A calculation may also rest on runs that weren't added for it."]}}